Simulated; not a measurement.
{"formula": "MnAlSi", "space_group": "I4mm", "property": "point defect", "of": {"defect": "Mn vacancy"}, "method": {"name": "r²SCAN supercell at one k-point, searched from several starting structures in PBEsol, corrected for its size, and set against HSE06's band edges", "program": "VASP 6.6.1, with our DFT code for the band edges and the permittivity, and pydefect 0.10.1 for the correction", "known_error": "This sort of defect wasn't checked systematically, but donors' levels deeper than 0.1 eV were 0.4 eV from measured ones on average, and anion vacancies' 0.6 eV; formation energies were 0.5 eV off for Schottky and Frenkel pairs, nearly all in halides, and a like calculation of neutral oxygen vacancies was 0.8 eV off."}, "notes": ["Charges from +3 to −1 were calculated, in a supercell of 60 atoms whose images lie 9.5 Å apart. There, at one mean-value k-point, away from Γ, VASP relaxed eleven defect structures with PBEsol, and then, with r²SCAN, the best at each charge that the defect held. A relaxation stops, often at its first step in the second functional, once it is predicted to gain under 4 meV more in the first or 8 meV in the second, and that gain is counted. One that runs out of steps may have up to 50 meV left. The size correction (after Kumagai and Oba) uses a static permittivity of 37 to 43 by axis.", "The remaining notes are on the crystal's structure and ground state.", "In an intermetallic compound, boride, carbide or silicide of a transition metal, the gap in r²SCAN can be too wide as well as too narrow."], "caution": "Some of these results are doubtful; see the notes after them.", "values": {"host_band_gap_eV": 2.04, "stable_charges": [0, -1], "further_charges_may_be_stable": true, "transition_levels": [{"charges": "0/-1", "above_valence_band_eV": null, "below_conduction_band_eV": null}], "formation_energy_with_fermi_level_at_valence_band_top_eV": {"0": null, "-1": 2.78}, "formation_energy_with_fermi_level_in_mid_gap_eV": 1.76, "growth_for_these_energies": {"favours_the_defect": "most", "chemical_potentials_from_elements_at_0_K_eV": {"Mn": -0.79}, "in_equilibrium_with": ["elemental Si", "solid Mn₃Al₉Si from the Materials Project"]}, "opposite_growth": {"chemical_potentials_from_elements_at_0_K_eV": {"Mn": -0.47}, "in_equilibrium_with": ["solid MnAl from the Materials Project", "solid Mn₅Si₃ from the Materials Project"], "adds_to_formation_energy_eV": 0.32}, "unpaired_electrons": {"0": 1, "-1": 0}}, "structure": {"cell": {"a": 2.998, "c": 7.925}, "sites": [["Mn", "2a", 0, 0, 0], ["Al", "2a", 0, 0, 0.3272], ["Si", "2a", 0, 0, 0.6419]], "relaxed_in": "r²SCAN", "starting_structure": "a calculated one from the Alexandria database"}, "ground_state": {"method": "r²SCAN", "program": "our DFT code", "energy_above_hull_meV_per_atom": 30, "magnetic_order": "none"}, "notes_on_the_results": {"notes": ["Aligned by the mean electrostatic potential, HSE06's valence-band top lies 0.72 eV below r²SCAN's, and its conduction-band bottom 0.46 eV above r²SCAN's, whose gap is 0.87 eV with the supercell's settings. Unless it is said below, a deep level stays put while those edges move, so its depth changes by that edge's shift.", "At a charge of 0 the hole has a wide orbital made of the band's own states, so that hole's energy is counted from the valence-band top, and moves with it from r²SCAN to HSE06. It isn't clear whether one of its orbitals shifts with a band edge from r²SCAN to HSE06, which leaves its donor level (between 1.32 and 2.04 eV below the conduction-band bottom) and its acceptor level (between 0.29 and 1.01 eV above the valence-band top) unsettled.", "At a charge of 0, with one unpaired electron and 76% of the atoms' spin on seven Mn, its 5 nearest Si (at first 2.40 to 2.84 Å away) move by under 0.05 Å on average, and its 5 nearest Al (at first 2.52 to 2.59 Å away) move about 0.05 Å inwards. At a charge of −1, its 5 nearest Si (at first 2.40 to 2.84 Å away) move about 0.05 Å inwards, and its 5 nearest Al (at first 2.52 to 2.59 Å away) move about 0.05 Å inwards.", "At a charge of 0 the defect can capture an electron from the conduction-band bottom, which frees 1.75 eV. Its luminescence isn't settled, since its level (0/−1) turns on whether one of its orbitals moves with a band edge, which is in doubt, so these numbers are only for information. The atoms then move, by 0.8 amu^½ Å in mass-weighted distance, and give 0.15 eV to phonons, so the emission peaks at 1.60 eV. Of that relaxation, 0.06 eV is the correction for the cell's size, mostly for the ions' polarisation beyond it. The motion and its forces are only those within the cell. By the forces that set off that motion, the phonons' mean energy is 42 meV, and so the Huang–Rhys factor is 3.5. That makes the band 0.18 eV wide at half its height in the cold, and 0.22 eV at 300 K. The two states' parabolas cross 4.4 eV up, which is the classical barrier to capture without light. Any error in HSE06's gap passes into these energies.", "These further numbers aren't settled. A state at a charge of +1 isn't counted, since a carrier is too loosely held for this method to be trusted on its energy. If it is counted, then by r²SCAN's own states, at +1, 0 and −1, (+1/0) lies 0.00 eV above the valence-band top. A carrier in a wide orbital is counted from its band edge there, and moves with it from r²SCAN to HSE06. The energy of so spread a hole depends on the cell. At its one k-point, the perfect crystal's highest filled level lies 0.18 eV below the valence-band top.", "These numbers aren't settled, and are only for information. With the Fermi level at the valence-band top, the formation energy came out at 2.49 eV at a charge of 0. Counted from the valence-band top, the runs put the level (0/−1) at 0.29 eV.", "The remaining notes are on the crystal's structure and ground state.", "The crystal lies 30 meV per atom above another structure of this formula, one from our own calculations in space group P4/nmm."]}, "run_times": {"this_property": ["Our DFT code, r²SCAN single point (3 atoms, 243 k-points): 5 s on 4 vCPUs (AMD EPYC).", "Our DFT code, HSE06 single point with band energies (3 atoms, 512 k-points, bands at 5 k-points): 7.5 min on 16 vCPUs (AMD EPYC).", "Our DFT code, r²SCAN single point with band energies (3 atoms, 512 k-points, bands at 4 k-points): 5 s on 4 vCPUs (AMD EPYC).", "Our DFT code, r²SCAN DFPT Γ-point phonons, permittivity and Born charges with their ground state (3 atoms, 800 k-points, further k-points of its own for the field's response): 6 s on 16 vCPUs (AMD EPYC).", "pydefect, finite-size charge corrections, 13 runs: 2 to 4 s each on 4 vCPUs (AMD EPYC), summing to 32 s.", "Its runs, timed or not, include those on the perfect crystal, and any on an element, but not those behind its hull of competing phases."]}}